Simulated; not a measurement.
{"formula": "TiAl3", "space_group": "I4/mmm", "property": "relaxed structure and formation energy", "method": {"name": "r²SCAN", "program": "dft", "known_error": "On alloys and other crystals with few anions or none in our tests, it missed measured formation enthalpies by 0.05 eV per atom and volumes by 1.5% on average. Its competing phases and elements may have used one too. Put on one zero, their energies agreed within 0.13 meV per atom in nine of ten, but about one magnetic run in fifty ended in another state."}, "notes": ["A learned potential took the relaxation's first steps, and DFT finished it. No distortion of lower symmetry was looked for, except any that an order of spins or orbitals brings, so the crystal may be unstable against one.", "The hull is built from a list of measured and predicted phases of these elements, in the same method. Most of those were relaxed by a learned potential and then loosely by DFT, which in a few left the potential's cell as it was.", "In our tests the cohesive energies of 22 transition metals missed by 0.4 eV per atom on average, and a compound carries its elements' errors in proportion.", "The states at the Fermi level are averaged over about 0.1 eV.", "A label such as Al1 counts that element's sites, in the structure's order.", "A crystal with this formula and space group has been made, but this one began from another, predicted structure, and needn't have the same arrangement of atoms.", "The formation energy is relative to ω-Ti (lower in r²SCAN than its usual form) and fcc Al."], "values": {"formation_energy_eV_per_atom": -0.441, "energy_above_hull_meV_per_atom": 0, "cohesive_energy_eV_per_atom": 4.31, "band_gap_eV": 0.0, "states_at_fermi_level_per_eV_per_atom": 0.32, "unenhanced_sommerfeld_coefficient_mJ_per_K2_per_mol_of_atoms": 0.75, "density_g_per_cm3": 3.44, "volume_Å3_per_atom": 15.55, "magnetic_order": "none", "dimensions_of_bonding": 3, "is_polar": false, "nearest_neighbours_Å": {"Al–Al": 2.74, "Ti–Al": 2.74}, "neighbours": {"Ti": "12 Al (4 at 2.74, 4 at 2.77 and 4 at 2.91 Å) [cuboctahedron]", "Al1": "8 Al (4 at 2.74 and 4 at 2.84 Å) and 4 Ti at 2.77 Å [cuboctahedron]", "Al2": "8 Al (4 at 2.74 and 4 at 2.84 Å) and 4 Ti at 2.91 Å [cuboctahedron]", "Al3": "4 Ti at 2.74 Å and 8 Al at 2.84 Å [cuboctahedron]"}, "shortest_distances_of_other_pairs_Å": {"Ti–Ti": 3.88}, "lowest_mixture_of_other_formulas": [{"formula": "Ti3Al7", "space_group": "C2/m", "share_of_atoms": 0.833, "formation_energy_eV_per_atom": -0.445, "structure_is_from": "Alexandria"}, {"formula": "Al", "share_of_atoms": 0.167}], "energy_above_that_mixture_meV_per_atom": -70}, "measured": ["Measured on TiAl3 (phase not stated): band gap 0 eV (metallic, no gap).", "Measured on Al3Ti (D0_22, I4/mmm): density 3.369 g/cm³.", "Measured on Al3Ti (tetragonal, I4/mmm): density 3.37 g/cm³.", "Measured on Al3Ti (γ, I4/mmm): formation enthalpy -142.3 kJ/mol.", "Measured on Al3Ti (DO22, I4/mmm): formation enthalpy -146.4 kJ/mol (298 K)."], "structure": {"cell": {"a": 3.876, "c": 16.557}, "sites": [["Ti", "4e", 0, 0, 0.1192], ["Al", "4c", 0, 0.5, 0], ["Al", "4d", 0, 0.5, 0.25], ["Al", "4e", 0, 0, 0.375]], "relaxed_in": "r²SCAN", "before_relaxation": {"source": "a calculated one from the Alexandria database", "space_group": "I4/mmm", "cell": {"a": 3.894, "c": 16.659}, "sites": [["Ti", "4e", 0, 0, 0.119], ["Al", "4c", 0, 0.5, 0], ["Al", "4d", 0, 0.5, 0.25], ["Al", "4e", 0, 0, 0.3751]]}}, "notes_on_the_results": {"notes": ["Another structure of this formula, one from the Materials Project in space group I4/mmm too but with its atoms arranged differently, lies 10 meV per atom above the crystal.", "The relaxed crystal is itself among the listed phases.", "No lower state came from starting with parallel or opposed spins."]}, "run_times": {"relaxation_and_ground_state": ["The learned potential PET-MAD, first guess at the structure, which DFT may not use (8 atoms): 9 s on 4 vCPUs (Intel Xeon).", "r²SCAN single point, 8 runs (8 atoms): from 4 s (243 k-points, light settings) to 9 s (243 k-points, spin-polarised, light settings) on 4 vCPUs (AMD EPYC), summing to 51 s.", "r²SCAN single point, 4 runs (16 atoms, spin-polarised, light settings): from 5 s to 6 s (both of those: 196 k-points) on 16 vCPUs (AMD EPYC), summing to 23 s.", "r²SCAN relaxation (8 atoms, 400 k-points, 5 steps): 8 s on 4 vCPUs (AMD EPYC).", "r²SCAN single point with band energies (8 atoms, 400 k-points, bands at 157 k-points): 12 s on 4 vCPUs (AMD EPYC).", "Together these used 11 vCPU-minutes."]}}